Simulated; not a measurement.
{"formula": "CaNiIn4", "space_group": "Cmcm", "property": "surface energy and work function", "of": {"face": "(0 1 0)", "termination": "half a plane of In, with In at 1.21 Å beneath it as cut"}, "method": {"name": "r²SCAN on a slab", "program": "dft", "known_error": "In our r²SCAN tests, work functions were 0.2 eV too low on average and up to 0.7 (37 faces of 16 crystals), and five elements' mean surface energies within 21% of measurement; compounds' are untested."}, "notes": ["The surface stress is rough: in our test on one face of a metal, it went from 0.8 to 1.9 N/m with the mesh and the thickness.", "The cut leaves half of one plane on each side, and a face that ends in a whole plane can have very different values.", "The cut breaks 18.6 Ca–In (3.29 to 3.54 Å) and 18.6 In–In (3.11 to 3.15 Å) bonds per nm², for the two new faces together.", "The slab is bare and stoichiometric. A learned potential (PET-OMat) chose its cut and starting positions, from which r²SCAN relaxed it. A reconstruction may have been missed, and no other thickness was tried."], "values": {"surface_energy_J_per_m2": 0.82, "work_function_eV": 4.08, "tensile_surface_stress_averaged_over_directions_N_per_m": 0.7, "outer_atoms_move_out_from_slab_middle_A": {"In": -0.19}}, "structure": {"cell": {"a": 4.402, "b": 16.668, "c": 7.317}, "sites": [["Ca", "4c", 0, 0.3755, 0.25], ["Ni", "4c", 0, 0.7264, 0.25], ["In", "4a", 0, 0, 0], ["In", "4c", 0, 0.5728, 0.25], ["In", "8f", 0, 0.188, 0.0484]], "relaxed_in": "r²SCAN", "starting_structure": "a measured one from the Crystallography Open Database", "slab": {"atoms": 48, "thickness_A": 16.7, "surface_cell": {"a": 7.32, "b": 8.8, "gamma": 90.0}}}, "ground_state": {"method": "r²SCAN", "program": "dft", "energy_above_hull_meV_per_atom": 14, "magnetic_order": "none"}, "notes_on_the_results": {"notes": ["Another cut of this face gives 0.86 J/m², as the mean of its two sides."]}, "run_times": {"this_property": ["The learned potential PET-OMat, first guess at the structure, which DFT may not use (12 atoms): 8 s on 4 vCPUs (AMD EPYC).", "The learned potential PET-OMat, screening and relaxations of candidate slabs, 3 runs (at most 112 atoms): from 36 s (1 face) to 5.1 min (14 faces) on 16 vCPUs (AMD EPYC), summing to 6.5 min.", "r²SCAN relaxation in a fixed cell (48 atoms, 20 k-points, cell with vacuum, 5 steps): 7 s on one H100 GPU.", "r²SCAN relaxation in a fixed cell, 3 runs (cell with vacuum): from 47 s (60 atoms, 15 k-points, 4 steps) to 58 s (48 atoms, 25 k-points, 6 steps) on 16 vCPUs, summing to 2.7 min.", "r²SCAN single point (48 atoms, 35 k-points, cell with vacuum): 5 s on one H100 GPU.", "r²SCAN single point, 5 runs: from 2.0 min (12 atoms, 960 k-points) to 4.6 min (24 atoms, 448 k-points) on 4 vCPUs (Intel Xeon), summing to 16 min.", "r²SCAN single point, 2 runs: 56 s (12 atoms, 832 k-points) and 91 s (24 atoms, 104 k-points, cell with vacuum) on 16 vCPUs (Intel Xeon).", "Together these used 4.2 vCPU-hours and 12 s of an H100.", "These runs were for 4 cuts of its faces together."]}}